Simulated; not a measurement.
{"formula": "Sr4Se3S", "space_group": "R-3m", "property": "point defect", "of": {"defect": "Se vacancy", "site": ["Se", "6c", 0, 0, 0.2486]}, "method": {"name": "r²SCAN+rVV10 supercell at one k-point, searched from several starting structures in PBEsol, corrected for its size, and set against HSE06's band edges", "program": "VASP 6.6.1, with our DFT code for the band edges and the permittivity, and pydefect 0.10.1 for the correction", "known_error": "Seven anion vacancies' levels were 0.6 eV from measured ones on average; formation energies were 0.5 eV off for Schottky and Frenkel pairs, nearly all in halides, and a like calculation of neutral oxygen vacancies was 0.8 eV off."}, "notes": ["The remaining notes are on the crystal's structure and ground state.", "The gap in r²SCAN+rVV10 is typically 20 to 30% too narrow, by our tests."], "caution": "Some of these results are doubtful; see the notes after them.", "structure": {"cell": {"a": 4.373, "c": 42.869}, "sites": [["Sr", "6c", 0, 0, 0.127], ["Sr", "6c", 0, 0, 0.3757], ["Se", "3a", 0, 0, 0], ["Se", "6c", 0, 0, 0.2486], ["S", "3b", 0, 0, 0.5]], "relaxed_in": "r²SCAN+rVV10", "starting_structure": "a calculated one from the Materials Project"}, "values": {"host_band_gap_eV": 3.09, "stable_charges": [2, 1, 0], "further_charges_may_be_stable": true, "transition_levels": [{"charges": "+2/+1", "above_valence_band_eV": 1.36, "below_conduction_band_eV": 1.73}, {"charges": "+1/0", "above_valence_band_eV": 2.58, "below_conduction_band_eV": 0.51}], "formation_energy_with_fermi_level_at_valence_band_top_eV": {"+2": -3.48, "+1": -2.12, "0": 0.46}, "formation_energy_with_fermi_level_in_mid_gap_eV": -0.57, "growth_for_these_energies": {"favours_the_defect": "most", "chemical_potentials_from_elements_at_0_K_eV": {"Se": -4.78}, "in_equilibrium_with": ["elemental Sr", "solid SrSe from the Materials Project"]}, "opposite_growth": {"chemical_potentials_from_elements_at_0_K_eV": {"Se": 0.0}, "in_equilibrium_with": ["elemental Se"], "adds_to_formation_energy_eV": 4.77}, "unpaired_electrons": {"+2": 0, "+1": 1, "0": 0}, "capture_of_a_carrier": {"charge_before": 2, "captures": "electron", "zero_phonon_line_eV": 1.73, "relaxation_energy_eV": 0.5, "mean_phonon_energy_meV": 19, "huang_rhys_factor": 26.2, "classical_barrier_to_nonradiative_capture_eV": 0.76, "emission_peak_if_radiative_eV": 1.23, "emission_width_at_300_K_eV": 0.39}}, "ground_state": {"method": "r²SCAN+rVV10", "program": "our DFT code", "energy_above_hull_meV_per_atom": 4, "magnetic_order": "none"}, "notes_on_the_results": {"notes": ["Charges from +2 to 0 were calculated, in a supercell of 56 atoms whose images lie 11.6 Å apart. There, at one mean-value k-point, away from Γ, VASP relaxed seven defect structures with PBEsol, and then, with r²SCAN+rVV10, the best at each charge that the defect held. A relaxation stops, often at its first step in the second functional, once it is predicted to gain under 4 meV more in the first or 8 meV in the second, and that gain is counted. One that runs out of steps may have up to 50 meV left. The size correction (after Kumagai and Oba) uses a static permittivity of 10.2. Of two sites it is on the one that is lowest at a charge of +2, by 0.01 eV in PBEsol. Its other charges were started only there, and on another site its levels may differ.", "Aligned by the mean electrostatic potential, HSE06's valence-band top lies 0.33 eV below r²SCAN+rVV10's, and its conduction-band bottom 0.19 eV above r²SCAN+rVV10's, whose gap is 2.57 eV with the supercell's settings. Unless it is said below, a deep level stays put while those edges move, so its depth changes by that edge's shift.", "At a charge of +2, its 6 nearest Sr (at first 3.11 Å away) move about 0.2 Å outwards. At a charge of +1, with one unpaired electron and 59% of the atoms' spin on six Sr, its 6 nearest Sr (at first 3.11 Å away) move about 0.1 Å outwards. At a charge of 0, its 6 nearest Sr (at first 3.11 Å away) move about 0.05 Å inwards.", "These energies put the crystal 4 meV per atom above its competing phases of other formulas, which is within the functional's error, so it is taken as level with them, which narrows the chemical potentials' range or fixes them.", "At a charge of +2 the defect can capture an electron from the conduction-band bottom, which frees 1.73 eV. The atoms then move, by 3.7 amu^½ Å in mass-weighted distance, and give 0.50 eV to phonons, so the emission peaks at 1.23 eV. Of that relaxation, 0.19 eV is the correction for the cell's size, mostly for the ions' polarisation beyond it. The motion and its forces are only those within the cell. By the forces that set off that motion, the phonons' mean energy is 19 meV, and so the Huang–Rhys factor is 26. That makes the band 0.23 eV wide at half its height in the cold, and 0.39 eV at 300 K. The two states' parabolas cross 0.76 eV up, which is the classical barrier to capture without light. Any error in HSE06's gap passes into these energies. Stiff modes rule the phonons' mean energy, so the Huang–Rhys factor is a lower bound. In our tests in GaN, this method's emission peaks were 0.15 to 0.9 eV too low.", "No run was made at a negative charge, since the search stops where PBEsol shows no level of the defect's own for more electrons, so such a state isn't ruled out.", "With the Fermi level less than 2.12 eV above the valence-band top its energy is below zero, so it would form until it had pushed the Fermi level back.", "HSE06 often makes so wide a gap too narrow, by a few tenths of an eV or, in the widest, by over 2 eV, so levels may lie further from one edge or both than is given, and one just inside the true gap may be missed. The edges' error also passes into the formation energies of charged states, and of those with a shallow or localised carrier."]}, "run_times": {"this_property": ["Our DFT code, r²SCAN single point, 2 runs (8 atoms): 5 s (49 k-points) and 12 s (196 k-points) on 4 vCPUs (AMD EPYC).", "Our DFT code, r²SCAN single point with band energies, 2 runs (8 atoms, 49 k-points): 9 s (bands at 9 k-points) and 11 s (bands at 41 k-points) on 4 vCPUs (AMD EPYC).", "Our DFT code, HSE06 single point with band energies (8 atoms, 49 k-points, bands at 1 k-point): 26 s on 16 vCPUs (AMD EPYC).", "Our DFT code, r²SCAN single point with band energies (8 atoms, 100 k-points, bands at 4 k-points): 16 s on 4 vCPUs (Intel Xeon).", "Our DFT code, r²SCAN DFPT Γ-point phonons, permittivity and Born charges with their ground state (8 atoms, 49 k-points, further k-points of its own for the field's response): 14 s on 16 vCPUs (AMD EPYC).", "pydefect, finite-size charge corrections, 9 runs: 2 to 4 s each on 4 vCPUs, summing to 23 s.", "Its runs, timed or not, include those on the perfect crystal, and any on an element, but not those behind its hull of competing phases."]}}